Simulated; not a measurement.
{"formula": "Cs2MgH4", "space_group": "I4/mmm", "property": "effective masses", "method": {"name": "r²SCAN without spin–orbit coupling or phonons, as the bare bands' conductivity masses, averaged over each edge's carriers at 300 K", "program": "The DFT code and BoltzTraP2 26.3.1", "known_error": "In our tests against HSE06 with spin–orbit coupling, r²SCAN's mean masses were 8% off for the electrons of 12 semiconductors and 13% off for the holes of nine, which were mostly too light."}, "notes": ["A carrier's mass is the harmonic mean over directions.", "The distance to the next band is the least at one k-point, among the states within 0.1 eV of the edge.", "Coordinates of k are in the reciprocal axes of the conventional cell.", "The remaining notes are on the crystal's structure and ground state.", "The measured crystal that matches it was made under high pressure, and may be only metastable at normal pressure.", "The gap in r²SCAN is typically 20 to 30% too narrow, by our tests."], "values": {"electron_mass_mₑ": 0.46, "electron_masses_by_direction_mₑ": {"in the ab plane": 0.47, "along c": 0.45}, "electron_density_of_states_mass_mₑ": 1.2, "effective_density_of_conduction_states_at_300_K_per_cm3": 3.1e+19, "conduction_bottom_at": "near k = (0.24, 0.24, 0)", "distance_to_the_next_conduction_band_eV": 1.15, "hole_mass_mₑ": 1.2, "hole_masses_by_direction_mₑ": {"in the ab plane": 1.3, "along c": 1.1}, "hole_density_of_states_mass_mₑ": 3.7, "effective_density_of_valence_states_at_300_K_per_cm3": 1.8e+20, "valence_top_at": "near k = (0.35, 0, 0)", "distance_to_the_next_valence_band_eV": 0.23}, "structure": {"cell": {"a": 4.291, "c": 14.844}, "sites": [["Cs", "4e", 0, 0, 0.3535], ["Mg", "2a", 0, 0, 0], ["H", "4c", 0, 0.5, 0], ["H", "4e", 0, 0, 0.1305]], "relaxed_in": "r²SCAN", "starting_structure": "a measured one, of the deuterated compound, from the Crystallography Open Database"}, "ground_state": {"method": "r²SCAN", "program": "dft", "energy_above_hull_meV_per_atom": 6, "magnetic_order": "none"}, "run_times": {"this_property": ["r²SCAN single point with band energies, 5 runs (7 atoms, 64 k-points): from 5 s (bands at 1 k-point) to 14 s (bands at 250 k-points) on 4 vCPUs (AMD EPYC), summing to 46 s.", "r²SCAN single point with band energies, 2 runs (7 atoms, 64 k-points, bands at 320 k-points): 5 to 7 s each on 16 vCPUs.", "BoltzTraP2, band interpolation and Boltzmann transport (7 atoms, 3 bands, 565 irreducible k-points): 18 s on 4 vCPUs (AMD EPYC).", "Together these used 7.5 vCPU-minutes."]}}